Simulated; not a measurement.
{"formula": "Hf3NiAu2Zn3", "space_group": "P-62m", "property": "plasma frequency and Fermi velocity", "method": {"name": "r²SCAN", "program": "The DFT code and BoltzTraP2 26.3.1", "known_error": "In our tests on 28 metals, its plasma frequencies missed the measured ones by 13% in the median and were mostly too high, most of all in the magnets Fe and FeSn, at 1.7 and 2.6 times the measured."}, "notes": ["BoltzTraP2 interpolated the bands from 1820 irreducible k-points. The sums over the Fermi surface are at 300 K, without spin–orbit coupling. The plasma frequency is Drude's, unscreened. All electrons are taken to have one mean free path λ, which isn't calculated. Correlations that make electrons heavier are left out."], "values": {"plasma_frequency_eV": 3.37, "rms_fermi_velocity_1e5_m_per_s": 3.63, "resistivity_times_mean_free_path_1e-16_ohm_m2": 17.2, "lowest_plasma_frequency_eV": 1.75, "highest_plasma_frequency_eV": 5.29, "resistivity_times_mean_free_path_along_best_axis_1e-16_ohm_m2": 7.18, "resistivity_times_mean_free_path_along_worst_axis_1e-16_ohm_m2": 56.2}, "structure": {"cell": {"a": 7.031, "c": 3.563}, "sites": [["Hf", "3f", 0.3854, 0, 0], ["Ni", "1a", 0, 0, 0], ["Au", "2d", "1/3", "2/3", 0.5], ["Zn", "3g", 0.7531, 0, 0.5]], "relaxed_in": "r²SCAN", "starting_structure": "a calculated one from the Open Quantum Materials Database"}, "ground_state": {"method": "r²SCAN", "program": "dft", "energy_above_hull_meV_per_atom": 33, "magnetic_order": "none"}, "notes_on_the_results": {"notes": ["The plasma frequency is 1.75 eV in the ab plane and 5.29 along c, with a root mean square of 3.37. On their own k-mesh, these sums have 0.56 states per eV and atom at the Fermi level.", "The resistivity times λ is 56.2 × 10⁻¹⁶ Ω m² in the ab plane and 7.18 along c, with a harmonic mean of 17.2."]}, "run_times": {"this_property": ["r²SCAN single point with band energies (9 atoms, 396 k-points, bands at 56 k-points): 28 s on 4 vCPUs (AMD EPYC).", "r²SCAN single point with band energies, 8 runs (9 atoms, 396 k-points): from 13 s (bands at 140 k-points) to 67 s (bands at 1,820 k-points) on 16 vCPUs (AMD EPYC), summing to 4.2 min.", "BoltzTraP2, band interpolation and Boltzmann transport, 5 runs (9 atoms, 6 bands): from 3 s (56 irreducible k-points) to 29 s (1,820 irreducible k-points) on 4 vCPUs (AMD EPYC), summing to 46 s.", "Together these used 72 vCPU-minutes."]}}